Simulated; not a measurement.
{"series": "Responses to fields and strains: Fluorite oxides with 4 Lu on cation sites and 4 Nb on cation sites, in a cell of 32 formula units, stress-free", "what_changes": "the host", "about": "These values are gathered from the members' own records, and the series may have further members that aren't given here. A pair of members is compared in the methods that have both. The methods disagree on it if two put it in opposite orders, each by more than any stated margin, and it's otherwise too close to tell if one is within that margin. Signs are counted likewise. A percentage is null where the mean size is within the margin. Agreement between methods doesn't show that they're right.", "quantities": [{"quantity": "the polar phase's mean static permittivity", "methods_and_checks": ["DFT, for one domain at 0 K, from structures that the learned potential PET-MAD proposed. Each functional has its own relaxations. Against measurements, the static permittivity of stress-free cells in r²SCAN+rVV10 had errors of −31 to +145% (8 values) in HfO2 and its alloys and −11 to +27% (6 values) in ZrO2 and its alloys."], "members": [{"member": "Hf0.5Zr0.5O2", "r²SCAN+rVV10": 24.5, "r²SCAN": 25.6, "PBEsol": 26.0, "LDA": 24.1, "HSE06": 25.0}, {"member": "HfO2", "r²SCAN+rVV10": 22.9, "r²SCAN": 23.9, "PBEsol": 24.4, "LDA": 22.8, "HSE06": 23.4}, {"member": "ZrO2", "r²SCAN+rVV10": 26.4, "r²SCAN": 27.6, "PBEsol": 27.8, "LDA": 25.6, "HSE06": 27.1}], "agreement": {"margin": 0.3, "all methods": {"on_each_member's_sign": {"agree": 3, "disagree": 0}, "on_each_pair's_order": {"agree": 3, "disagree": 0}}, "r²SCAN against r²SCAN+rVV10": {"on_each_member's_sign": {"agree": 3, "disagree": 0}, "on_each_pair's_order": {"agree": 3, "disagree": 0}, "mean_difference": 1.1, "mean_absolute_difference_as_percent_of_the_mean_size": 4.5, "mean_absolute_difference_in_changes_between_members_as_percent_of_their_mean_size": 5.7}, "PBEsol against r²SCAN+rVV10": {"on_each_member's_sign": {"agree": 3, "disagree": 0}, "on_each_pair's_order": {"agree": 3, "disagree": 0}, "mean_difference": 1.47, "mean_absolute_difference_as_percent_of_the_mean_size": 6.0, "mean_absolute_difference_in_changes_between_members_as_percent_of_their_mean_size": 2.9}, "LDA against r²SCAN+rVV10": {"on_each_member's_sign": {"agree": 3, "disagree": 0}, "on_each_pair's_order": {"agree": 3, "disagree": 0}, "mean_difference": -0.433, "mean_absolute_difference_as_percent_of_the_mean_size": 1.8, "mean_absolute_difference_in_changes_between_members_as_percent_of_their_mean_size": 20.0}, "HSE06 against r²SCAN+rVV10": {"on_each_member's_sign": {"agree": 3, "disagree": 0}, "on_each_pair's_order": {"agree": 3, "disagree": 0}, "mean_difference": 0.567, "mean_absolute_difference_as_percent_of_the_mean_size": 2.3, "mean_absolute_difference_in_changes_between_members_as_percent_of_their_mean_size": 5.7}}}, {"quantity": "the polar phase's e33, in C/m²", "methods_and_checks": ["DFT, for one domain at 0 K, from structures that the learned potential PET-MAD proposed. Each functional has its own relaxations. Signs are for an axis along the polarisation, as counted from the fluorite structure. This quantity wasn't checked against measurements in HfO2 or ZrO2."], "members": [{"member": "Hf0.5Zr0.5O2", "r²SCAN+rVV10": -1.61, "r²SCAN": -1.53, "PBEsol": -1.5, "LDA": -1.63, "HSE06": -1.59}, {"member": "HfO2", "r²SCAN+rVV10": -1.47, "r²SCAN": -1.39, "PBEsol": -1.39, "LDA": -1.5, "HSE06": -1.48}, {"member": "ZrO2", "r²SCAN+rVV10": -1.78, "r²SCAN": -1.71, "PBEsol": -1.62, "LDA": -1.78, "HSE06": -1.77}], "agreement": {"margin": 0.015, "all methods": {"on_each_member's_sign": {"agree": 3, "disagree": 0}, "on_each_pair's_order": {"agree": 3, "disagree": 0}}, "r²SCAN against r²SCAN+rVV10": {"on_each_member's_sign": {"agree": 3, "disagree": 0}, "on_each_pair's_order": {"agree": 3, "disagree": 0}, "mean_difference": 0.0767, "mean_absolute_difference_as_percent_of_the_mean_size": 4.7, "mean_absolute_difference_in_changes_between_members_as_percent_of_their_mean_size": 3.2}, "PBEsol against r²SCAN+rVV10": {"on_each_member's_sign": {"agree": 3, "disagree": 0}, "on_each_pair's_order": {"agree": 3, "disagree": 0}, "mean_difference": 0.117, "mean_absolute_difference_as_percent_of_the_mean_size": 7.2, "mean_absolute_difference_in_changes_between_members_as_percent_of_their_mean_size": 25.8}, "LDA against r²SCAN+rVV10": {"on_each_member's_sign": {"agree": 3, "disagree": 0}, "on_each_pair's_order": {"agree": 3, "disagree": 0}, "mean_difference": -0.0167, "mean_absolute_difference_as_percent_of_the_mean_size": 1.0, "mean_absolute_difference_in_changes_between_members_as_percent_of_their_mean_size": 9.7}, "HSE06 against r²SCAN+rVV10": {"on_each_member's_sign": {"agree": 3, "disagree": 0}, "on_each_pair's_order": {"agree": 3, "disagree": 0}, "mean_difference": 0.00667, "mean_absolute_difference_as_percent_of_the_mean_size": 0.8, "mean_absolute_difference_in_changes_between_members_as_percent_of_their_mean_size": 9.7}}}, {"quantity": "the polar phase's d33 with its plane clamped, in pm/V", "methods_and_checks": ["DFT, for one domain at 0 K, from structures that the learned potential PET-MAD proposed. Each functional has its own relaxations. Signs are for an axis along the polarisation, as counted from the fluorite structure. This quantity wasn't checked against measurements in HfO2 or ZrO2."], "members": [{"member": "Hf0.5Zr0.5O2", "r²SCAN+rVV10": -4.38, "r²SCAN": -4.15, "PBEsol": -4.22, "LDA": -4.44, "HSE06": -4.25}, {"member": "HfO2", "r²SCAN+rVV10": -3.86, "r²SCAN": -3.65, "PBEsol": -3.79, "LDA": -3.95, "HSE06": -3.87}, {"member": "ZrO2", "r²SCAN+rVV10": -5.02, "r²SCAN": -4.8, "PBEsol": -4.71, "LDA": -4.99, "HSE06": -4.9}], "agreement": {"margin": 0.05, "all methods": {"on_each_member's_sign": {"agree": 3, "disagree": 0}, "on_each_pair's_order": {"agree": 3, "disagree": 0}}, "r²SCAN against r²SCAN+rVV10": {"on_each_member's_sign": {"agree": 3, "disagree": 0}, "on_each_pair's_order": {"agree": 3, "disagree": 0}, "mean_difference": 0.22, "mean_absolute_difference_as_percent_of_the_mean_size": 5.0, "mean_absolute_difference_in_changes_between_members_as_percent_of_their_mean_size": 1.7}, "PBEsol against r²SCAN+rVV10": {"on_each_member's_sign": {"agree": 3, "disagree": 0}, "on_each_pair's_order": {"agree": 3, "disagree": 0}, "mean_difference": 0.18, "mean_absolute_difference_as_percent_of_the_mean_size": 4.1, "mean_absolute_difference_in_changes_between_members_as_percent_of_their_mean_size": 20.7}, "LDA against r²SCAN+rVV10": {"on_each_member's_sign": {"agree": 3, "disagree": 0}, "on_each_pair's_order": {"agree": 3, "disagree": 0}, "mean_difference": -0.04, "mean_absolute_difference_as_percent_of_the_mean_size": 1.4, "mean_absolute_difference_in_changes_between_members_as_percent_of_their_mean_size": 10.3}, "HSE06 against r²SCAN+rVV10": {"on_each_member's_sign": {"agree": 3, "disagree": 0}, "on_each_pair's_order": {"agree": 3, "disagree": 0}, "mean_difference": 0.08, "mean_absolute_difference_as_percent_of_the_mean_size": 2.0, "mean_absolute_difference_in_changes_between_members_as_percent_of_their_mean_size": 12.1}}}, {"quantity": "the tetragonal phase's mean static permittivity", "methods_and_checks": ["DFT, for one domain at 0 K, from structures that the learned potential PET-MAD proposed. Each functional has its own relaxations. Against measurements, the static permittivity of stress-free cells in r²SCAN+rVV10 had errors of −31 to +145% (8 values) in HfO2 and its alloys and −11 to +27% (6 values) in ZrO2 and its alloys."], "members": [{"member": "Hf0.5Zr0.5O2", "r²SCAN+rVV10": 37.9, "r²SCAN": 40.8, "PBEsol": 40.5, "LDA": 37.9, "HSE06": 37.5}, {"member": "HfO2", "note": "In r²SCAN and HSE06 the tetragonal cell has distorted with the cell's own period, and only 79% of the Hf and Zr that could have eight bonds keep them. That can halve its permittivity. The other methods are in a less distorted form.", "r²SCAN+rVV10": 38.9, "r²SCAN": 41.1, "PBEsol": 42.1, "LDA": 38.0, "HSE06": 37.0}, {"member": "ZrO2", "r²SCAN+rVV10": 36.5, "r²SCAN": 38.6, "PBEsol": 39.6, "LDA": 36.1, "HSE06": 37.0}], "agreement": {"margin": 0.4, "all methods": {"on_each_member's_sign": {"agree": 3, "disagree": 0}, "on_each_pair's_order": {"agree": 1, "disagree": 1, "too_close_to_tell": 1}}, "r²SCAN against r²SCAN+rVV10": {"on_each_member's_sign": {"agree": 3, "disagree": 0}, "on_each_pair's_order": {"agree": 2, "disagree": 0, "too_close_to_tell": 1}, "mean_difference": 2.4, "mean_absolute_difference_as_percent_of_the_mean_size": 6.4, "mean_absolute_difference_in_changes_between_members_as_percent_of_their_mean_size": 33.3}, "PBEsol against r²SCAN+rVV10": {"on_each_member's_sign": {"agree": 3, "disagree": 0}, "on_each_pair's_order": {"agree": 3, "disagree": 0}, "mean_difference": 2.97, "mean_absolute_difference_as_percent_of_the_mean_size": 7.9, "mean_absolute_difference_in_changes_between_members_as_percent_of_their_mean_size": 25.0}, "LDA against r²SCAN+rVV10": {"on_each_member's_sign": {"agree": 3, "disagree": 0}, "on_each_pair's_order": {"agree": 2, "disagree": 0, "too_close_to_tell": 1}, "mean_difference": -0.433, "mean_absolute_difference_as_percent_of_the_mean_size": 1.1, "mean_absolute_difference_in_changes_between_members_as_percent_of_their_mean_size": 37.5}, "HSE06 against r²SCAN+rVV10": {"on_each_member's_sign": {"agree": 3, "disagree": 0}, "on_each_pair's_order": {"agree": 1, "disagree": 1, "too_close_to_tell": 1}, "mean_difference": -0.6, "mean_absolute_difference_as_percent_of_the_mean_size": 2.5, "mean_absolute_difference_in_changes_between_members_as_percent_of_their_mean_size": 100.0}}}, {"quantity": "the monoclinic phase's mean static permittivity", "methods_and_checks": ["DFT, for one domain at 0 K, from structures that the learned potential PET-MAD proposed. Each functional has its own relaxations. Against measurements, the static permittivity of stress-free cells in r²SCAN+rVV10 had errors of −31 to +145% (8 values) in HfO2 and its alloys and −11 to +27% (6 values) in ZrO2 and its alloys."], "members": [{"member": "Hf0.5Zr0.5O2", "r²SCAN+rVV10": 19.9, "r²SCAN": 20.2, "PBEsol": 20.8, "LDA": 19.7, "HSE06": 19.5}, {"member": "HfO2", "r²SCAN+rVV10": 18.9, "r²SCAN": 19.3, "PBEsol": 19.9, "LDA": 18.9, "HSE06": 18.6}, {"member": "ZrO2", "r²SCAN+rVV10": 21.0, "r²SCAN": 21.2, "PBEsol": 21.8, "LDA": 20.6, "HSE06": 20.4}], "agreement": {"margin": 0.2, "all methods": {"on_each_member's_sign": {"agree": 3, "disagree": 0}, "on_each_pair's_order": {"agree": 3, "disagree": 0}}, "r²SCAN against r²SCAN+rVV10": {"on_each_member's_sign": {"agree": 3, "disagree": 0}, "on_each_pair's_order": {"agree": 3, "disagree": 0}, "mean_difference": 0.3, "mean_absolute_difference_as_percent_of_the_mean_size": 1.5, "mean_absolute_difference_in_changes_between_members_as_percent_of_their_mean_size": 9.5}, "PBEsol against r²SCAN+rVV10": {"on_each_member's_sign": {"agree": 3, "disagree": 0}, "on_each_pair's_order": {"agree": 3, "disagree": 0}, "mean_difference": 0.9, "mean_absolute_difference_as_percent_of_the_mean_size": 4.5, "mean_absolute_difference_in_changes_between_members_as_percent_of_their_mean_size": 9.5}, "LDA against r²SCAN+rVV10": {"on_each_member's_sign": {"agree": 3, "disagree": 0}, "on_each_pair's_order": {"agree": 3, "disagree": 0}, "mean_difference": -0.2, "mean_absolute_difference_as_percent_of_the_mean_size": 1.0, "mean_absolute_difference_in_changes_between_members_as_percent_of_their_mean_size": 19.0}, "HSE06 against r²SCAN+rVV10": {"on_each_member's_sign": {"agree": 3, "disagree": 0}, "on_each_pair's_order": {"agree": 3, "disagree": 0}, "mean_difference": -0.433, "mean_absolute_difference_as_percent_of_the_mean_size": 2.2, "mean_absolute_difference_in_changes_between_members_as_percent_of_their_mean_size": 14.3}}}]}